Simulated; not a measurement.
{"formula": "Sr6Sn2ON", "space_group": "Fm-3m", "property": "Mössbauer parameters", "of": {"nucleus": "119Sn"}, "method": {"name": "r²SCAN+rVV10", "program": "dft", "known_error": "In our tests its isomer shifts missed 27 measured ones by 0.12 mm/s on average, and its splittings were typically a quarter off, and too large for tin(II)."}, "notes": ["The parameters are for atoms at rest. Velocities are for the γ ray of 23.87 keV.", "The isomer shift is against CaSnO₃ or SnO₂, from the density at the nucleus by a straight line that is fitted to the measured shifts of 27 sites. How well it ranks similar crystals hasn't been tested.", "The values leave out spin–orbit coupling."], "structure": {"cell": {"a": 10.324}, "sites": [["Sr", "24e", 0.2517, 0, 0], ["Sn", "8c", 0.25, 0.25, 0.25], ["O", "4a", 0, 0, 0], ["N", "4b", 0.5, 0.5, 0.5]], "relaxed_in": "r²SCAN+rVV10", "starting_structure": "a calculated one from the Materials Project"}, "values": {"sites": {"Sn": {"isomer_shift_mm_per_s": 1.83, "quadrupole_splitting_mm_per_s": 0}}}, "ground_state": {"method": "r²SCAN+rVV10", "program": "dft", "energy_above_hull_meV_per_atom": 0, "magnetic_order": "none"}, "notes_on_the_results": {"notes": ["By Löwdin's projections, Sn's valence shell holds 1.31 s and 3.16 p electrons. These counts move charge from anions to cations, so they compare only between sites with like neighbours, and to about 0.03 electron. In a few test crystals an s electron was worth about +3.6 mm/s of shift, and a p electron −0.4."]}, "run_times": {"this_property": ["r²SCAN+rVV10 single point with electric field gradients (10 atoms, 11×11×11 k-mesh): 10 s on 16 vCPUs (AMD EPYC).", "r²SCAN+rVV10 single point with electric field gradients (10 atoms, 9×9×9 k-mesh): 20 s on 4 vCPUs (AMD EPYC).", "r²SCAN+rVV10 single point (10 atoms, 7×7×7 k-mesh): 16 s on 4 vCPUs (AMD EPYC).", "Together these used 5.1 vCPU-minutes."]}}